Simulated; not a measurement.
{"formula": "LiMn(SO4)(OH)", "space_group": "P2_1/c", "property": "relaxed structure and formation energy", "method": {"name": "r²SCAN+U (U = 1.7 eV on Mn)", "program": "dft", "known_error": "On oxides and halides with a U in our tests, it missed measured formation enthalpies by 0.03 eV per atom and volumes by 1% on average. Its competing phases and elements may have used any of our builds. Put on one zero, their energies agreed within 0.13 meV per atom in nine of ten, but about one magnetic run in fifty ended in another state."}, "notes": ["The hull is built from a list of measured and predicted phases of these elements, in the same method. Most of those were relaxed by a learned potential and then loosely by DFT, which in a few left the potential's cell as it was.", "The energies of the metals with a U, and of O₂, F₂ and Cl₂, each have a shift that is fitted to measured formation enthalpies.", "A label such as O1 counts that element's sites, in the structure's order.", "The formation energy is relative to bcc Li, Mn's fitted energy, H₂ molecules, orthorhombic S₈ and O₂'s fitted energy.", "Our list of phases has no other structure of this formula, so none was compared.", "In our tests on oxides of divalent Mn or Ni, the gap in r²SCAN with a U was mostly too narrow, by up to 1.8 eV.", "r²SCAN+U can choose the wrong magnetic order, or give one to a crystal that really has none."], "structure": {"cell": {"a": 9.669, "b": 5.541, "c": 7.576, "beta": 109.87}, "sites": [["Li", "4e", 0.078, 0.0644, 0.3154], ["Mn", "4e", 0.4392, 0.2327, 0.371], ["H", "4e", 0.3249, 0.5039, 0.0927], ["S", "4e", 0.2055, 0.5643, 0.5094], ["O", "4e", 0.0961, 0.0831, 0.8662], ["O", "4e", 0.1522, 0.6866, 0.0057], ["O", "4e", 0.2324, 0.0429, 0.1979], ["O", "4e", 0.3471, 0.5627, 0.4703], ["O", "4e", 0.4218, 0.0691, 0.6241]], "relaxed_in": "r²SCAN+U (U = 1.7 eV on Mn)", "before_relaxation": {"source": "a measured one from the Crystallography Open Database", "space_group": "P2_1/c", "cell": {"a": 9.616, "b": 5.559, "c": 7.546, "beta": 109.5}, "sites": [["Li", "4e", 0.0674, 0.0656, 0.3089], ["Mn", "4e", 0.4362, 0.231, 0.3696], ["H", "4e", 0.3247, 0.5081, 0.0909], ["S", "4e", 0.2077, 0.5637, 0.5122], ["O", "4e", 0.0966, 0.0806, 0.8657], ["O", "4e", 0.1478, 0.6883, 0.0072], ["O", "4e", 0.2324, 0.0425, 0.199], ["O", "4e", 0.3502, 0.5671, 0.4741], ["O", "4e", 0.4219, 0.073, 0.6253]]}}, "values": {"formation_energy_eV_per_atom": -1.872, "energy_above_hull_meV_per_atom": 0, "band_gap_eV": 4.21, "gap_is_direct": false, "least_direct_gap_eV": 4.31, "density_g_per_cm3": 3.04, "volume_Å3_per_atom": 10.6, "magnetic_order": "antiferromagnetic", "kind_of_order_is_decided_in_this_method": true, "net_moment_μB_per_formula_unit": 0.0, "dimensions_of_bonding": 3, "is_polar": false, "nearest_neighbours_Å": {"H–O": 0.97, "S–O": 1.47, "Li–O": 1.95, "Mn–O": 2.13}, "neighbours": {"Li": "4 O at 1.95 to 1.99 Å [LiO₄, with angles of 97 to 125°]", "Mn": "6 O at 2.13 to 2.31 Å [MnO₆ octahedron, angles 79 to 106°]", "H": "1 O at 0.97 Å, facing 1 O at 1.87 Å (O–H···O 169°)", "S": "4 O at 1.47 to 1.50 Å", "O1": "1 S at 1.48 Å and 2 Li at 1.95 and 1.99 Å", "O2": "1 S at 1.47 Å and 1 Li at 1.96 Å", "O3": "1 S at 1.49 Å, 1 Li at 1.98 Å and 1 Mn at 2.25 Å", "O4": "1 S at 1.50 Å and 2 Mn at 2.27 and 2.31 Å", "O5": "1 H at 0.97 Å and 3 Mn (1 at 2.13, 1 at 2.14 and 1 at 2.18 Å)"}, "shortest_distances_of_other_pairs_Å": {"Li–Li": 3.15, "Mn–Mn": 3.21, "Li–Mn": 3.5}, "lowest_mixture_of_other_formulas": [{"formula": "Mn2(SO4)(OH)2", "space_group": "C2/c", "share_of_atoms": 0.611, "formation_energy_eV_per_atom": -1.705, "structure_is_from": "the Materials Project"}, {"formula": "Li2SO4", "space_group": "P2_1/c", "share_of_atoms": 0.389, "formation_energy_eV_per_atom": -2.128, "structure_is_from": "the Materials Project"}], "energy_above_that_mixture_meV_per_atom": -3}, "measured": ["Measured at an unlisted temperature: a = 9.616 Å, b = 5.559 Å, c = 7.546 Å and β = 109.50° (Subban et al., Journal of the American Chemical Society, 2013; COD 4119423). The relaxed volume is 0.4% larger. In the measured cell, the relaxed fractional coordinates put every atom within 0.10 Å of its measured place.", "Measured: volume 10.56 Å³/atom (diffraction)."], "notes_on_the_results": {"notes": ["DFT reaches this structure both by itself and after a learned potential has taken the relaxation's first steps. No distortion of lower symmetry was looked for, except any that an order of spins or orbitals brings, so the crystal may be unstable against one.", "Through its 4 O, Li shares corners with 2 Li (Li–O–Li 106°), 1 Mn and 4 S. Through its 6 O, Mn shares edges with 2 Mn, and corners with 1 Li, 4 Mn (Mn–O–Mn 122 to 124°) and 3 S. Through its 4 O, S shares corners with 4 Li and 3 Mn.", "The relaxed crystal is itself among the listed phases, one from the Materials Project, and the Materials Project or the COD lists a sample in its space group.", "Occupations of the d shells' natural orbitals, out of 1 for each spin, with U = 1.7 eV on Mn: Mn, majority 1.00 × 3, 0.99 × 2 and minority 0.09, 0.07, 0.03, 0.02, 0.01.", "The band gap is indirect, from the zone-boundary point k = (0.5, 0, −0.5) to Γ. The least direct gap lies at Γ. Here k is in the reciprocal axes of the conventional cell."]}, "run_times": {"relaxation_and_ground_state": ["The learned potential PET-OMat, first guess at the structure, which DFT may not use (36 atoms): 15 s on 4 vCPUs (AMD EPYC).", "r²SCAN+U single point, 19 runs (spin-polarised): from 10 s (72 atoms, 12 k-points, light settings) to 34 s (36 atoms, 100 k-points) on 16 vCPUs (AMD EPYC), summing to 5.2 min.", "r²SCAN+U relaxation, 2 runs (36 atoms, spin-polarised): 15 s (18 k-points, 6 steps) and 27 s (24 k-points, 8 steps) on 16 vCPUs (AMD EPYC).", "r²SCAN+U single point with band energies, 2 runs (36 atoms, 100 k-points, spin-polarised): 35 s (bands at 29 k-points) and 66 s (bands at 126 k-points) on 16 vCPUs (AMD EPYC).", "Together these used 2.0 vCPU-hours."]}}